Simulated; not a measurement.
{"material": "P-6m2 MoC(10-10) on Pnma IrSi(011)", "family": "joints between two conductors", "design": {"substrate": "IrSi", "film": "MoC", "fit": 1}, "method": "One abrupt interface between two stoichiometric slabs in vacuum, at 0 K, with the film strained to the substrate. Indices are on the axes of each space group's standard setting. Each crystal was relaxed beforehand in r²SCAN+rVV10 in VASP. The learned potential PET-MAD ranked its faces and endings, and with D3 chose the arrangement, and but for magnetic metals and some other magnets set the film's thinning and inner displacements and each slab's far face, which DFT holds as they are. r²SCAN+rVV10 in our DFT code (PAW, 480 eV, dipole correction) relaxed up to 6 Å on each side of the interface, and the same atoms of each slab alone, for up to three pairs of endings. The values are those of the pair with the highest work of separation less the cost of its two cuts, which is the potential's less what the bare slabs gain in DFT.", "check_against_measurements": {"summary": "The works were compared with published values for 30 pairs. The 6 pairs of solid elements, whose values rest on estimated surface energies, were 0.27 J/m² off (root mean square), but the 24 of a metal on a carbide, nitride or boride, mostly measured as liquid drops and then raised by 28% (the median by which the solid metals' calculated surface energies exceed their liquids' measured surface tensions), were 1.3 J/m² too high on average, and their differences hardly beat predicting none (1.15 against 1.26 J/m²). The work functions of 41 faces, nearly all of elements, were 0.31 eV off, and 0.11 eV too low on average. Works between other compounds, and the distance, are unchecked. About a fifth of the library was added after this comparison: most of its magnets, ordered alloys and semimetals, every crystal of over 24 atoms, and those with Pr, Nd or a noble gas.", "properties": {"work of separation": {"bar": "missed, with an error in a change of 1.18 J/m², against a bar of 0.45 and 1.44 for predicting no change", "least_change_taken_as_resolved": "1.45 J/m²"}, "contact potential": {"bar": "missed, with an error in a change of 0.41 eV, against a bar of 0.30 and 0.82 for predicting no change", "least_change_taken_as_resolved": "0.45 eV"}}}, "warnings": ["Nothing tests how far the two crystals would react in time, or whether this interface could be grown. Other faces, endings or oxygen contents can give very different values."], "substrate": {"formula": "IrSi", "space_group": "Pnma", "lattice_lengths_A": [5.529, 3.248, 6.244], "face": "(011)", "cells_in_the_ending": 1, "outer_planes_before_relaxing": "Si₂, Ir₄ at 0.9 Å, Si₂ at 1.8 Å, Si₂ at 2.9 Å", "on_the_relaxed_bare_face": "each element's outermost atom lies at a depth of 0.0 Å for Si and 0.6 Å for Ir", "bare_work_function_eV": 4.9}, "film": {"formula": "MoC", "space_group": "P-6m2", "lattice_lengths_A": [2.909, 2.909, 2.82], "face": "(10-10)", "cells_in_the_ending": 1, "outer_planes_before_relaxing": "C, Mo at 0.8 Å, C at 2.5 Å", "on_the_relaxed_bare_face": "each element's outermost atom lies at a depth of 0.0 Å for C and 0.7 Å for Mo", "note": "The lattice lengths are the unstrained crystal's, and the bare levels the strained film's.", "bare_work_function_eV": 5.64}, "fit": "10 cells of MoC(10-10) on 2 of IrSi(011), with [0001] along [100], in 77.8 Å² and 164 atoms; the film is strained by −2.0% and −3.2% in the plane and +1.5% along its normal", "values": {"work_of_separation_J_per_m2": 3.13, "shortest_distance_across_A": 1.81, "contact_potential_eV": 0.74}, "standard_errors": {}, "definitions": {"work_of_separation_J_per_m2": "The energy to part the interface into two relaxed slabs, with the film still strained.", "shortest_distance_across_A": "The shortest distance between an atom of the substrate and one of the film.", "contact_potential_eV": "The film's work function less the substrate's, on the bare faces that join."}, "search": ["the learned potential PET-MAD, with D3's dispersion, relaxed 32 placings, and has a work of separation of 3.36 J/m² for this one", "IrSi ends, before relaxing and in one cell of its face, in Si₂, Ir₄ at 0.9 Å, Si₂ at 1.8 Å, Si₂ at 2.9 Å", "MoC ends, before relaxing and in one cell of its face, in C, Mo at 0.8 Å, C at 2.5 Å"], "other_endings": [], "bonding": "shortest distance across 1.81 Å (C–Si, the film's atom first); contacts within 1.17 times their covalent radii and 0.7 Å of both atoms' shortest: C–Si 3.9 per nm² at 1.81–1.99 Å, C–Ir 12.8 per nm² at 2.12–2.35 Å, Mo–Si 3.9 per nm² at 2.42–2.53 Å, Mo–Ir 2.6 per nm² at 2.94 Å", "structure": {"cell_A": [[5.529, 0.0, 0.0], [0.0, 14.076, 0.0], [0.0, 0.0, 35.84]], "symbols": "Si Si Ir Ir Ir Ir Si Si Si Si Ir Ir Ir Ir Si Si Si Si Ir Ir Ir Ir Si Si Si Si Ir Ir Ir Ir Si Si Si Si Ir Ir Ir Ir Si Si Si Si Ir Ir Ir Ir Si Si Si Si Ir Ir Ir Ir Si Si Si Si Ir Ir Ir Ir Si Si Mo C Mo C Mo C Mo C Mo C Mo C Mo C Mo C Mo C Mo C Mo C Mo C Mo C Mo C Mo C Mo C Mo C Mo C Mo C Mo C Mo C Mo C Mo C Mo C Mo C Mo C Mo C Mo C Mo C Mo C Mo C Mo C Mo C Mo C Mo C Mo C Mo C Mo C Mo C Mo C Mo C Mo C Mo C Mo C Mo C Mo C Mo C Mo C Mo C Mo C", "substrate_atoms": 64, "positions_from_the_learned_potential_A": [[1.79, 1.01, 6.69], [0.97, 4.54, 6.69], [2.78, 3.06, 7.32], [5.51, 6.58, 7.32], [2.69, 6.02, 7.54], [0.07, 2.5, 7.53], [3.81, 1.03, 8.19], [4.48, 4.55, 8.2], [1.73, 2.49, 9.34], [1.03, 6.01, 9.34], [2.76, 4.5, 10.14], [0.0, 0.98, 10.14], [2.78, 0.5, 10.32], [5.51, 4.02, 10.33], [3.75, 2.51, 11.15], [4.54, 6.04, 11.15], [1.75, 4.03, 12.22], [1.02, 0.54, 12.23], [2.78, 6.07, 12.94], [0.03, 2.54, 13.05], [2.79, 2.1, 13.35], [0.03, 5.62, 13.33], [3.83, 4.13, 14.0], [4.53, 0.57, 14.13], [1.8, 5.65, 15.07], [1.05, 2.1, 15.14], [2.84, 0.72, 16.0], [0.05, 4.16, 15.98], [2.77, 3.65, 16.09], [0.08, 0.07, 16.45], [3.78, 5.66, 16.71], [4.59, 2.16, 16.69], [1.79, 8.05, 6.69], [0.97, 11.57, 6.69], [2.78, 10.1, 7.32], [5.51, 13.62, 7.32], [2.69, 13.06, 7.54], [0.07, 9.53, 7.53], [3.81, 8.07, 8.19], [4.48, 11.59, 8.2], [1.73, 9.53, 9.34], [1.03, 13.05, 9.34], [2.76, 11.54, 10.14], [0.0, 8.02, 10.14], [2.78, 7.54, 10.32], [5.51, 11.06, 10.33], [3.75, 9.55, 11.15], [4.54, 13.07, 11.15], [1.73, 11.11, 12.22], [1.03, 7.57, 12.21], [2.74, 13.14, 13.04], [5.51, 9.6, 12.94], [2.73, 9.11, 13.34], [5.51, 12.63, 13.37], [3.79, 11.13, 13.98], [4.45, 7.64, 13.99], [1.7, 12.66, 15.14], [0.99, 9.24, 15.09], [2.77, 7.64, 16.04], [0.07, 11.25, 16.47], [2.79, 10.55, 16.05], [0.07, 7.08, 16.01], [3.62, 12.67, 16.73], [4.59, 9.13, 16.68], [4.34, 8.49, 29.15], [0.19, 9.9, 28.39], [4.34, 9.9, 26.68], [0.19, 11.31, 25.81], [4.34, 8.49, 24.13], [0.2, 9.9, 23.26], [4.35, 9.89, 21.58], [0.22, 11.3, 20.74], [4.38, 11.3, 19.1], [0.17, 9.91, 18.19], [4.34, 5.68, 29.15], [0.19, 7.08, 28.39], [4.34, 7.09, 26.68], [0.19, 8.49, 25.81], [4.34, 5.68, 24.13], [0.2, 7.09, 23.26], [4.34, 7.08, 21.59], [0.21, 8.49, 20.71], [4.34, 8.49, 19.08], [0.15, 7.1, 18.2], [4.34, 2.86, 29.15], [0.19, 4.27, 28.39], [4.34, 4.27, 26.68], [0.19, 5.68, 25.81], [4.34, 2.86, 24.13], [0.2, 4.27, 23.26], [4.34, 4.27, 21.58], [0.2, 5.68, 20.73], [4.32, 5.68, 19.08], [0.15, 4.27, 18.16], [4.34, 0.05, 29.15], [0.19, 1.45, 28.39], [4.34, 1.46, 26.68], [0.19, 2.86, 25.81], [4.34, 0.05, 24.13], [0.2, 1.46, 23.26], [4.34, 1.47, 21.57], [0.2, 2.86, 20.7], [4.33, 2.87, 19.05], [0.17, 1.44, 18.2], [4.34, 11.31, 29.15], [0.19, 12.71, 28.39], [4.34, 12.72, 26.68], [0.19, 0.05, 25.81], [4.34, 11.31, 24.13], [0.2, 12.72, 23.26], [4.35, 12.72, 21.58], [0.22, 0.06, 20.73], [4.37, 0.05, 19.09], [0.23, 12.71, 18.24], [1.58, 8.49, 29.15], [2.96, 9.9, 28.39], [1.58, 9.9, 26.68], [2.96, 11.31, 25.81], [1.58, 8.49, 24.13], [2.96, 9.9, 23.26], [1.58, 9.89, 21.56], [2.96, 11.3, 20.74], [1.6, 11.29, 19.03], [2.98, 9.92, 18.23], [1.58, 5.68, 29.15], [2.96, 7.08, 28.39], [1.58, 7.09, 26.68], [2.96, 8.49, 25.81], [1.58, 5.68, 24.13], [2.96, 7.09, 23.26], [1.57, 7.08, 21.56], [2.94, 8.48, 20.71], [1.58, 8.48, 18.96], [2.94, 7.08, 18.15], [1.58, 2.86, 29.15], [2.96, 4.27, 28.39], [1.58, 4.27, 26.68], [2.96, 5.68, 25.81], [1.58, 2.86, 24.13], [2.96, 4.27, 23.26], [1.57, 4.27, 21.56], [2.93, 5.68, 20.73], [1.53, 5.68, 18.99], [2.94, 4.3, 18.16], [1.58, 0.05, 29.15], [2.96, 1.45, 28.39], [1.58, 1.46, 26.68], [2.96, 2.86, 25.81], [1.58, 0.05, 24.13], [2.96, 1.46, 23.26], [1.58, 1.46, 21.56], [2.93, 2.87, 20.69], [1.58, 2.88, 18.94], [2.97, 1.41, 18.15], [1.58, 11.31, 29.15], [2.96, 12.71, 28.39], [1.58, 12.72, 26.68], [2.96, 0.05, 25.81], [1.58, 11.31, 24.13], [2.96, 12.72, 23.26], [1.59, 12.72, 21.57], [2.96, 0.06, 20.73], [1.6, 0.06, 19.02], [3.01, 12.71, 18.43]], "relaxed_positions_A": [[1.79, 1.01, 6.69], [0.97, 4.54, 6.69], [2.78, 3.06, 7.32], [5.51, 6.58, 7.32], [2.69, 6.02, 7.54], [0.07, 2.5, 7.53], [3.81, 1.03, 8.19], [4.48, 4.55, 8.2], [1.73, 2.49, 9.34], [1.03, 6.01, 9.34], [2.76, 4.5, 10.14], [0.0, 0.98, 10.14], [2.78, 0.5, 10.32], [5.51, 4.02, 10.33], [3.75, 2.51, 11.15], [4.54, 6.04, 11.15], [1.76, 3.96, 12.2], [1.03, 0.48, 12.2], [2.8, 6.0, 12.92], [0.03, 2.49, 12.99], [2.81, 2.02, 13.32], [0.05, 5.57, 13.36], [3.83, 4.05, 14.03], [4.56, 0.51, 14.12], [1.84, 5.66, 15.09], [1.07, 2.13, 15.11], [2.83, 0.74, 16.02], [0.08, 4.2, 16.02], [2.81, 3.61, 16.2], [0.1, 0.05, 16.43], [3.78, 5.69, 16.71], [4.67, 2.15, 16.62], [1.79, 8.05, 6.69], [0.97, 11.57, 6.69], [2.78, 10.1, 7.32], [5.51, 13.62, 7.32], [2.69, 13.06, 7.54], [0.07, 9.53, 7.53], [3.81, 8.07, 8.19], [4.48, 11.59, 8.2], [1.73, 9.53, 9.34], [1.03, 13.05, 9.34], [2.76, 11.54, 10.14], [0.0, 8.02, 10.14], [2.78, 7.54, 10.32], [5.51, 11.06, 10.33], [3.75, 9.55, 11.15], [4.54, 13.07, 11.15], [1.73, 11.03, 12.19], [1.04, 7.49, 12.19], [2.77, 13.06, 12.94], [5.49, 9.55, 12.89], [2.72, 9.06, 13.34], [5.53, 12.56, 13.32], [3.81, 11.09, 13.97], [4.45, 7.59, 13.98], [1.72, 12.7, 15.09], [0.98, 9.24, 15.06], [2.76, 7.7, 16.1], [0.08, 11.27, 16.4], [2.78, 10.56, 16.04], [0.07, 7.06, 16.0], [3.62, 12.68, 16.69], [4.62, 9.16, 16.64], [4.29, 8.51, 29.12], [0.14, 9.91, 28.36], [4.29, 9.92, 26.65], [0.14, 11.33, 25.78], [4.29, 8.51, 24.09], [0.14, 9.92, 23.23], [4.3, 9.91, 21.55], [0.16, 11.32, 20.68], [4.31, 11.32, 19.06], [0.1, 9.94, 18.16], [4.29, 5.69, 29.12], [0.14, 7.1, 28.36], [4.29, 7.1, 26.65], [0.14, 8.51, 25.78], [4.29, 5.7, 24.09], [0.14, 7.1, 23.23], [4.29, 7.11, 21.56], [0.15, 8.51, 20.67], [4.29, 8.51, 19.04], [0.12, 7.11, 18.19], [4.29, 2.88, 29.12], [0.14, 4.28, 28.36], [4.29, 4.29, 26.65], [0.14, 5.7, 25.78], [4.29, 2.88, 24.09], [0.14, 4.29, 23.23], [4.28, 4.29, 21.55], [0.15, 5.7, 20.71], [4.27, 5.7, 19.08], [0.13, 4.3, 18.18], [4.29, 0.06, 29.12], [0.14, 1.47, 28.36], [4.29, 1.47, 26.65], [0.14, 2.88, 25.78], [4.29, 0.07, 24.09], [0.14, 1.47, 23.23], [4.29, 1.48, 21.54], [0.14, 2.88, 20.66], [4.27, 2.89, 19.01], [0.1, 1.45, 18.18], [4.29, 11.32, 29.12], [0.14, 12.73, 28.36], [4.29, 12.73, 26.65], [0.14, 0.06, 25.78], [4.29, 11.33, 24.09], [0.14, 12.73, 23.23], [4.3, 12.73, 21.55], [0.16, 0.07, 20.68], [4.3, 0.07, 19.05], [0.18, 12.74, 18.22], [1.53, 8.51, 29.12], [2.91, 9.91, 28.36], [1.53, 9.92, 26.65], [2.91, 11.33, 25.78], [1.53, 8.51, 24.09], [2.91, 9.92, 23.23], [1.53, 9.91, 21.54], [2.91, 11.32, 20.71], [1.54, 11.31, 18.99], [2.91, 9.94, 18.2], [1.53, 5.69, 29.12], [2.91, 7.1, 28.36], [1.53, 7.1, 26.65], [2.91, 8.51, 25.78], [1.53, 5.7, 24.09], [2.91, 7.1, 23.23], [1.52, 7.1, 21.55], [2.9, 8.5, 20.67], [1.54, 8.5, 18.94], [2.91, 7.08, 18.16], [1.53, 2.88, 29.12], [2.91, 4.28, 28.36], [1.53, 4.29, 26.65], [2.91, 5.7, 25.78], [1.53, 2.88, 24.09], [2.91, 4.29, 23.23], [1.52, 4.29, 21.54], [2.89, 5.7, 20.7], [1.49, 5.71, 18.99], [2.91, 4.33, 18.19], [1.53, 0.06, 29.12], [2.91, 1.47, 28.36], [1.53, 1.47, 26.65], [2.91, 2.88, 25.78], [1.53, 0.07, 24.09], [2.91, 1.47, 23.23], [1.53, 1.48, 21.54], [2.89, 2.89, 20.66], [1.53, 2.89, 18.94], [2.88, 1.44, 18.15], [1.53, 11.32, 29.12], [2.91, 12.73, 28.36], [1.53, 12.73, 26.65], [2.91, 0.06, 25.78], [1.53, 11.33, 24.09], [2.91, 12.73, 23.23], [1.53, 12.73, 21.55], [2.91, 0.07, 20.7], [1.54, 0.07, 18.99], [2.95, 12.72, 18.38]], "largest_force_eV_per_A": 0.078}, "run_times": ["structure search with the learned potential PET-MAD and D3 (164 atoms): 224 s on 16 vCPUs (AMD EPYC).", "r²SCAN+rVV10 relaxation of a slab in our DFT code, 3 runs (64 to 164 atoms): 103 to 503 s each on 16 vCPUs (AMD EPYC).", "r²SCAN+rVV10 single point of a slab in our DFT code, 3 runs (64 to 164 atoms): 24 to 195 s each on 16 vCPUs (AMD EPYC)."]}